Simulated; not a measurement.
{"formula": "Zn17Al2", "space_group": "R-3m", "property": "electric field gradients and quadrupole couplings", "method": {"name": "r²SCAN", "program": "dft", "known_error": "In our tests on 74 crystals, 83 quadrupole couplings of various elements lay typically 10% from the measured ones, and within 25% four times in five, though small ones can be far off."}, "caution": "Some of these results are doubtful; see the notes after them.", "structure": {"cell": {"a": 8.632, "c": 13.685}, "sites": [["Zn", "6c", 0, 0, 0.0878], ["Zn", "9d", 0.5, 0, 0.5], ["Zn", "18f", 0.3405, 0, 0], ["Zn", "18h", 0.1642, 0.8358, 0.5033], ["Al", "6c", 0, 0, 0.2803]], "relaxed_in": "r²SCAN", "starting_structure": "a calculated one from the Alexandria database"}, "values": {"sites": null}, "ground_state": {"method": "r²SCAN", "program": "dft", "energy_above_hull_meV_per_atom": 113, "magnetic_order": "none"}, "notes_on_the_results": {"notes": ["The gradients are for atoms at rest. Vzz is the tensor's principal value of largest size, in 10²¹ V/m², and η its asymmetry. C_Q is the size of eQVzz/h, for ²⁷Al, which has spin 5/2 and Q = +146.6 mb (Stone, IAEA, INDC(NDS)-0833, 2021). A site's number counts its element's sites in the structure's order. None is given as a value, since a gradient at Al didn't settle.", "The gradient at Al didn't settle, since its Vzz of about +0.01 changes by 0.05 on a coarser mesh of k-points.", "Vzz at other sites: Zn1 −5.20, Zn2 +2.25, Zn3 −1.66, Zn4 −3.26.", "At another element's site that isn't called unsure, a coarser mesh of k-points may change the gradient by up to a quarter, or by 0.04 × 10²¹ V/m² where it is small."]}, "run_times": {"this_property": ["r²SCAN single point with electric field gradients, 2 runs (19 atoms): 17 s (400 k-points) and 29 s (704 k-points) on 16 vCPUs (Intel Xeon)."]}}